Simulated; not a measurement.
{"material": "amorphous Zr₀.₉Nb₀.₁O₁.₄₉N₀.₃₇ on SiGe", "family": "amorphous insulators on silicon, germanium and other cubic channels", "design": {"channel": "SiGe", "host": "Zr", "guest": "Nb", "share": 0.1, "nitrogen": 0.2}, "what": "one periodic stack of amorphous Zr₀.₉Nb₀.₁O₁.₄₉N₀.₃₇ and SiGe(001), with two interfaces", "formula": "Nb4Zr37Ge44N18O73Si44", "method": "A stack is periodic, with two abrupt interfaces on SiGe(001), and has no native oxide, interlayer, hydrogen or fixed charge. The insulator has just enough extra anions to take the electrons of the faces' cut bonds. The channel is an unstrained, ordered cell of eight atoms, and not a random alloy. The insulator was melted and quenched between the faces by the learned potential PET-MAD, with every mass set to 25 u, under restraints that keep the channel whole, its back bonds free of anions, the anions apart and the film unpolarised. Then r²SCAN relaxed it for up to about eight steps at one k-point, with the channel's inner planes held, and lined up the two sides by the potentials at their atoms. The insulator's edges are medians over 6 cells of the glass alone, which PET-MAD quenched and r²SCAN relaxed. They are from PBE0 with 1/ε∞ of exact exchange, in one snapshot of PET-MAD's zero-point and 300 K vibrations. The channel's edges are HSE06's at r²SCAN's lattice, with the valence edge raised as spin–orbit coupling raises r²SCAN's. The code is our DFT code, but for the channel's lattice and spin–orbit shift and the glass's ε∞, which are VASP's.", "check_against_measurements": {"summary": "This method failed its check, against internal photoemission from one group on 12 channels and photoemission from seven groups on silicon. Between channels, a change in the insulator's conduction edge over the channel's valence edge was 0.68 eV off (root mean square), where 0.5 was allowed and predicting no change gives 0.70. A change of insulator was 0.69 eV off for electrons, against 0.64, and 0.87 for holes, against 0.92. Without silica, both were about twice as far off as predicting no change. Against internal photoemission, the conduction edges of insulators other than silica lay 0.5 eV too low on silicon, on average, and 0.5 eV too high on germanium. Barriers for holes were 0.7 eV too high on average, and Al₂O₃'s and HfO₂'s on silicon 0.9 to 2.3 eV too high. Nine of the alloy channels weren't compared, SiGe among them. The channel's gap, which the barrier for electrons subtracts, is unchecked, as are the density, the permittivity and the bonds.", "properties": {}}, "caveats": ["The potential feels no long-range field, and it sets where the ions near the interface end up, and so the interface's dipole. Melting eight pairs again in r²SCAN moved their mean barriers by up to 0.7 eV, and the standard errors leave that out.", "A stack has a gap if r²SCAN gives it over 0.3 eV at its one k-point. The others are averaged in, and the mean is unsound if they are the majority.", "By our own rule, a cell is partly crystallised if its cations' strongest Bragg peak is over half a perfect crystal's. Glassy ones have 0.15 to 0.4 of it, and some lie between.", "The hybrid's gaps of these glasses can miss those of real films by about 2 eV either way. Silica's is 9.9 eV against a measured 8.9 (Afanas'ev and Stesmans, 2000)."], "this_stack": {"electron_barrier_ev": 0.285, "hole_barrier_ev": 2.782, "r2scan_gap_at_one_k_point_ev": 0.763}, "mean_of_all_stacks": {"electron_barrier_ev": 0.76, "hole_barrier_ev": 2.308, "percent_with_a_gap": 100.0}, "partly_crystallised": false, "strongest_bragg_peak_of_the_cations": 0.211, "mean_atom_of_the_channel_faces": {"bonds_to_insulator_anions": 2.062, "bonds_to_insulator_cations": 0.0, "bonds_along_the_face": 0.0, "share_with_under_four_bonds": 0.0}, "largest_force_left_ev_angstrom": 0.054, "quench_ps": 13.8, "structure_from_learned_potential": {"lattice_angstrom": [[11.106, 0.0, 0.0], [0.0, 11.106, 0.0], [0.0, 0.0, 30.765]], "sites_fractional": [["Si", 0.0254, 0.9943, 0.4534], ["Ge", 0.2252, 0.216, 0.4458], ["Si", 0.0694, 0.5137, 0.4732], ["Ge", 0.2321, 0.7488, 0.4451], ["Si", 0.5193, 0.0323, 0.4546], ["Ge", 0.7271, 0.2421, 0.445], ["Si", 0.5284, 0.4982, 0.4572], ["Ge", 0.7165, 0.7307, 0.4534], ["Si", 0.1128, 0.3807, 0.4117], ["Ge", 0.3799, 0.1176, 0.4037], ["Si", 0.1151, 0.8756, 0.3995], ["Ge", 0.3812, 0.6127, 0.4113], ["Si", 0.6186, 0.3811, 0.4011], ["Ge", 0.8817, 0.1144, 0.411], ["Si", 0.6089, 0.8769, 0.4093], ["Ge", 0.8859, 0.6146, 0.412], ["Si", 0.9977, 0.2499, 0.3642], ["Ge", 0.2481, 0.9988, 0.3589], ["Si", 0.9928, 0.7429, 0.3606], ["Ge", 0.246, 0.497, 0.3639], ["Si", 0.4994, 0.2492, 0.3599], ["Ge", 0.7449, 0.9968, 0.3638], ["Si", 0.4966, 0.7467, 0.3632], ["Ge", 0.7522, 0.5078, 0.3612], ["Si", 0.1223, 0.125, 0.3159], ["Ge", 0.3778, 0.375, 0.3159], ["Si", 0.1223, 0.625, 0.3159], ["Ge", 0.3778, 0.875, 0.3159], ["Si", 0.6223, 0.125, 0.3159], ["Ge", 0.8778, 0.375, 0.3159], ["Si", 0.6223, 0.625, 0.3159], ["Ge", 0.8778, 0.875, 0.3159], ["Si", 0.0027, 0.0, 0.2708], ["Ge", 0.2472, 0.25, 0.2708], ["Si", 0.0027, 0.5, 0.2708], ["Ge", 0.2472, 0.75, 0.2708], ["Si", 0.5027, 0.0, 0.2708], ["Ge", 0.7472, 0.25, 0.2708], ["Si", 0.5027, 0.5, 0.2708], ["Ge", 0.7472, 0.75, 0.2708], ["Si", 0.1223, 0.375, 0.2256], ["Ge", 0.3778, 0.125, 0.2256], ["Si", 0.1223, 0.875, 0.2256], ["Ge", 0.3778, 0.625, 0.2256], ["Si", 0.6223, 0.375, 0.2256], ["Ge", 0.8778, 0.125, 0.2256], ["Si", 0.6223, 0.875, 0.2256], ["Ge", 0.8778, 0.625, 0.2256], ["Si", 0.0027, 0.25, 0.1805], ["Ge", 0.2472, 0.0, 0.1805], ["Si", 0.0027, 0.75, 0.1805], ["Ge", 0.2472, 0.5, 0.1805], ["Si", 0.5027, 0.25, 0.1805], ["Ge", 0.7472, 0.0, 0.1805], ["Si", 0.5027, 0.75, 0.1805], ["Ge", 0.7472, 0.5, 0.1805], ["Si", 0.1223, 0.125, 0.1354], ["Ge", 0.3778, 0.375, 0.1354], ["Si", 0.1223, 0.625, 0.1354], ["Ge", 0.3778, 0.875, 0.1354], ["Si", 0.6223, 0.125, 0.1354], ["Ge", 0.8778, 0.375, 0.1354], ["Si", 0.6223, 0.625, 0.1354], ["Ge", 0.8778, 0.875, 0.1354], ["Si", 0.9995, 0.0042, 0.0915], ["Ge", 0.2519, 0.2484, 0.0882], ["Si", 0.0049, 0.4992, 0.0888], ["Ge", 0.25, 0.7485, 0.09], ["Si", 0.5035, 0.0011, 0.0877], ["Ge", 0.7454, 0.2507, 0.0882], ["Si", 0.5005, 0.504, 0.0923], ["Ge", 0.7498, 0.7454, 0.0889], ["Si", 0.1288, 0.3794, 0.0431], ["Ge", 0.3874, 0.1311, 0.0397], ["Si", 0.1221, 0.879, 0.0492], ["Ge", 0.3887, 0.6317, 0.0455], ["Si", 0.6118, 0.3802, 0.0468], ["Ge", 0.8834, 0.1296, 0.0434], ["Si", 0.6189, 0.8665, 0.0437], ["Ge", 0.8885, 0.6263, 0.042], ["Si", 0.0346, 0.2307, 0.9998], ["Ge", 0.2307, 0.0128, 0.0017], ["Si", 0.9981, 0.7768, 0.9999], ["Ge", 0.2762, 0.4975, 0.9985], ["Si", 0.4777, 0.2914, 0.9955], ["Ge", 0.7736, 0.9702, 0.0039], ["Si", 0.5218, 0.7281, 0.9943], ["Ge", 0.7259, 0.5205, 0.003], ["N", 0.8927, 0.8616, 0.5746], ["O", 0.114, 0.2723, 0.7862], ["N", 0.4601, 0.3118, 0.5789], ["O", 0.0684, 0.7372, 0.9553], ["Zr", 0.7733, 0.7692, 0.8339], ["O", 0.9932, 0.9092, 0.4945], ["O", 0.8931, 0.8716, 0.9872], ["O", 0.0774, 0.5131, 0.7833], ["N", 0.7506, 0.8076, 0.5053], ["O", 0.7815, 0.2213, 0.9007], ["O", 0.2632, 0.5809, 0.9444], ["Zr", 0.7951, 0.4117, 0.7027], ["Zr", 0.3551, 0.4471, 0.9047], ["O", 0.5191, 0.0898, 0.7839], ["Zr", 0.4338, 0.3398, 0.7324], ["N", 0.9692, 0.3492, 0.7252], ["Nb", 0.2679, 0.8926, 0.6383], ["Zr", 0.8191, 0.4486, 0.5436], ["O", 0.9419, 0.4004, 0.5871], ["Zr", 0.737, 0.0512, 0.8919], ["O", 0.8266, 0.7921, 0.7642], ["Zr", 0.193, 0.911, 0.8312], ["O", 0.3593, 0.2913, 0.795], ["O", 0.1006, 0.657, 0.7179], ["Zr", 0.2699, 0.7713, 0.9259], ["O", 0.4386, 0.768, 0.9533], ["O", 0.5768, 0.0981, 0.8757], ["O", 0.702, 0.3281, 0.5781], ["O", 0.455, 0.9908, 0.4997], ["O", 0.2772, 0.0787, 0.8467], ["O", 0.3278, 0.8915, 0.7833], ["O", 0.9218, 0.5371, 0.6763], ["O", 0.1202, 0.1018, 0.4639], ["O", 0.9939, 0.0571, 0.7293], ["O", 0.5754, 0.2472, 0.9597], ["O", 0.7442, 0.0229, 0.6316], ["O", 0.2198, 0.286, 0.5877], ["Zr", 0.9057, 0.0363, 0.7838], ["Zr", 0.6079, 0.307, 0.8993], ["O", 0.0524, 0.04, 0.8284], ["O", 0.2988, 0.792, 0.5842], ["Zr", 0.9789, 0.5553, 0.6148], ["O", 0.4221, 0.2731, 0.8894], ["O", 0.3113, 0.7194, 0.6717], ["Nb", 0.6735, 0.1901, 0.7744], ["N", 0.63, 0.6341, 0.9755], ["N", 0.3643, 0.0376, 0.619], ["O", 0.98, 0.2951, 0.9572], ["O", 0.1847, 0.4833, 0.507], ["Zr", 0.4378, 0.7239, 0.8178], ["Zr", 0.9498, 0.3696, 0.7919], ["O", 0.1544, 0.5193, 0.6442], ["O", 0.5168, 0.5866, 0.6168], ["N", 0.6354, 0.3161, 0.7366], ["O", 0.1728, 0.0174, 0.5467], ["Zr", 0.4227, 0.0039, 0.7356], ["Zr", 0.6708, 0.5917, 0.9092], ["Zr", 0.1082, 0.4638, 0.7063], ["Zr", 0.6799, 0.8572, 0.7258], ["Zr", 0.9201, 0.7512, 0.5254], ["Nb", 0.9756, 0.6942, 0.8954], ["Zr", 0.6687, 0.6817, 0.6177], ["O", 0.9783, 0.1377, 0.6234], ["O", 0.7968, 0.9534, 0.8387], ["O", 0.7032, 0.7418, 0.6768], ["Nb", 0.5583, 0.3682, 0.6272], ["O", 0.5497, 0.8187, 0.7662], ["N", 0.3713, 0.3824, 0.9727], ["N", 0.8088, 0.6062, 0.5792], ["O", 0.3154, 0.5406, 0.5732], ["O", 0.3907, 0.1702, 0.7107], ["Zr", 0.4355, 0.1675, 0.8376], ["O", 0.1233, 0.8001, 0.8777], ["O", 0.2253, 0.3778, 0.86], ["N", 0.8105, 0.7353, 0.9003], ["N", 0.1135, 0.9238, 0.6317], ["N", 0.5333, 0.477, 0.8959], ["Zr", 0.219, 0.6624, 0.5392], ["Zr", 0.0032, 0.1906, 0.687], ["Zr", 0.7383, 0.94, 0.5529], ["O", 0.762, 0.4569, 0.9484], ["O", 0.6257, 0.5995, 0.4741], ["O", 0.546, 0.9565, 0.6909], ["Zr", 0.2757, 0.4702, 0.8022], ["O", 0.7228, 0.9977, 0.9505], ["Zr", 0.3106, 0.2269, 0.6365], ["O", 0.2966, 0.2419, 0.4962], ["O", 0.3494, 0.8208, 0.8646], ["O", 0.0995, 0.6631, 0.4748], ["O", 0.279, 0.9309, 0.7034], ["Zr", 0.0165, 0.0033, 0.5784], ["O", 0.2733, 0.443, 0.734], ["O", 0.9871, 0.3056, 0.8566], ["O", 0.8022, 0.4881, 0.7706], ["O", 0.3467, 0.5776, 0.8507], ["O", 0.2483, 0.9277, 0.953], ["N", 0.6122, 0.1451, 0.4714], ["O", 0.0987, 0.8224, 0.7793], ["O", 0.1274, 0.1275, 0.9828], ["Zr", 0.6417, 0.4774, 0.8101], ["N", 0.9407, 0.6858, 0.8326], ["Zr", 0.2372, 0.7689, 0.7335], ["O", 0.5894, 0.2081, 0.645], ["Zr", 0.5871, 0.2523, 0.5288], ["O", 0.8559, 0.0922, 0.5536], ["N", 0.8376, 0.2047, 0.7933], ["Zr", 0.342, 0.5653, 0.6375], ["O", 0.7572, 0.4491, 0.8657], ["O", 0.4801, 0.484, 0.7803], ["N", 0.2827, 0.7962, 0.4984], ["O", 0.0608, 0.6686, 0.5683], ["O", 0.7353, 0.0277, 0.7496], ["Zr", 0.3107, 0.3672, 0.5403], ["Zr", 0.3223, 0.935, 0.5387], ["O", 0.6134, 0.0973, 0.5661], ["Zr", 0.9805, 0.6837, 0.7694], ["N", 0.6193, 0.6591, 0.8371], ["Zr", 0.7968, 0.1794, 0.6096], ["O", 0.7384, 0.3309, 0.4967], ["O", 0.315, 0.6553, 0.7745], ["O", 0.6092, 0.8522, 0.5952], ["O", 0.6044, 0.2886, 0.8258], ["N", 0.4118, 0.394, 0.6634], ["O", 0.4857, 0.4125, 0.4981], ["O", 0.8294, 0.2564, 0.6698], ["Zr", 0.5594, 0.0231, 0.6265], ["O", 0.1646, 0.2698, 0.676], ["Zr", 0.1414, 0.2157, 0.8421], ["O", 0.9896, 0.5324, 0.9066], ["Zr", 0.8963, 0.3746, 0.9088], ["O", 0.6874, 0.4695, 0.6532], ["O", 0.9441, 0.51, 0.5012]]}, "structure_after_r2scan": {"lattice_angstrom": [[11.106, 0.0, 0.0], [0.0, 11.106, 0.0], [0.0, 0.0, 30.765]], "sites_fractional": [["Si", 0.0316, 0.9923, 0.4507], ["Ge", 0.2319, 0.213, 0.4462], ["Si", 0.0741, 0.5122, 0.4717], ["Ge", 0.2371, 0.749, 0.4437], ["Si", 0.526, 0.0279, 0.4552], ["Ge", 0.7329, 0.2383, 0.445], ["Si", 0.5338, 0.4942, 0.4559], ["Ge", 0.7246, 0.7233, 0.451], ["Si", 0.1198, 0.3758, 0.4125], ["Ge", 0.3861, 0.1164, 0.4044], ["Si", 0.1196, 0.8726, 0.3978], ["Ge", 0.3838, 0.6109, 0.4115], ["Si", 0.6241, 0.3761, 0.4012], ["Ge", 0.8851, 0.1134, 0.4108], ["Si", 0.6147, 0.8719, 0.4098], ["Ge", 0.8925, 0.609, 0.4109], ["Si", 0.9994, 0.2501, 0.3641], ["Ge", 0.2509, 0.0002, 0.3585], ["Si", 0.9926, 0.7421, 0.3598], ["Ge", 0.2467, 0.4964, 0.3636], ["Si", 0.5008, 0.2493, 0.3595], ["Ge", 0.7454, 0.9965, 0.3635], ["Si", 0.4976, 0.7472, 0.3629], ["Ge", 0.7526, 0.5067, 0.3606], ["Si", 0.1223, 0.125, 0.3159], ["Ge", 0.3778, 0.375, 0.3159], ["Si", 0.1223, 0.625, 0.3159], ["Ge", 0.3778, 0.875, 0.3159], ["Si", 0.6223, 0.125, 0.3159], ["Ge", 0.8778, 0.375, 0.3159], ["Si", 0.6223, 0.625, 0.3159], ["Ge", 0.8778, 0.875, 0.3159], ["Si", 0.0027, 0.0, 0.2708], ["Ge", 0.2472, 0.25, 0.2708], ["Si", 0.0027, 0.5, 0.2708], ["Ge", 0.2472, 0.75, 0.2708], ["Si", 0.5027, 0.0, 0.2708], ["Ge", 0.7472, 0.25, 0.2708], ["Si", 0.5027, 0.5, 0.2708], ["Ge", 0.7472, 0.75, 0.2708], ["Si", 0.1223, 0.375, 0.2256], ["Ge", 0.3778, 0.125, 0.2256], ["Si", 0.1223, 0.875, 0.2256], ["Ge", 0.3778, 0.625, 0.2256], ["Si", 0.6223, 0.375, 0.2256], ["Ge", 0.8778, 0.125, 0.2256], ["Si", 0.6223, 0.875, 0.2256], ["Ge", 0.8778, 0.625, 0.2256], ["Si", 0.0027, 0.25, 0.1805], ["Ge", 0.2472, 0.0, 0.1805], ["Si", 0.0027, 0.75, 0.1805], ["Ge", 0.2472, 0.5, 0.1805], ["Si", 0.5027, 0.25, 0.1805], ["Ge", 0.7472, 0.0, 0.1805], ["Si", 0.5027, 0.75, 0.1805], ["Ge", 0.7472, 0.5, 0.1805], ["Si", 0.1223, 0.125, 0.1354], ["Ge", 0.3778, 0.375, 0.1354], ["Si", 0.1223, 0.625, 0.1354], ["Ge", 0.3778, 0.875, 0.1354], ["Si", 0.6223, 0.125, 0.1354], ["Ge", 0.8778, 0.375, 0.1354], ["Si", 0.6223, 0.625, 0.1354], ["Ge", 0.8778, 0.875, 0.1354], ["Si", 0.999, 0.0038, 0.0913], ["Ge", 0.2534, 0.2472, 0.0885], ["Si", 0.0052, 0.4984, 0.0891], ["Ge", 0.2505, 0.7481, 0.0905], ["Si", 0.5043, 0.9999, 0.0881], ["Ge", 0.7463, 0.25, 0.0887], ["Si", 0.5008, 0.5032, 0.0924], ["Ge", 0.7507, 0.7442, 0.0891], ["Si", 0.1296, 0.378, 0.0436], ["Ge", 0.3883, 0.1284, 0.0395], ["Si", 0.1225, 0.877, 0.0496], ["Ge", 0.3882, 0.6311, 0.0452], ["Si", 0.6127, 0.3782, 0.0471], ["Ge", 0.8818, 0.129, 0.0424], ["Si", 0.6197, 0.8657, 0.0438], ["Ge", 0.8894, 0.6246, 0.0416], ["Si", 0.0374, 0.228, 0.0009], ["Ge", 0.2312, 0.0091, 0.0026], ["Si", 0.9985, 0.7767, 0.0005], ["Ge", 0.2787, 0.4918, 0.9993], ["Si", 0.4805, 0.2872, 0.9963], ["Ge", 0.7742, 0.9673, 0.0041], ["Si", 0.5241, 0.7269, 0.9949], ["Ge", 0.726, 0.5188, 0.0044], ["N", 0.8972, 0.8521, 0.5721], ["O", 0.1263, 0.2723, 0.7894], ["N", 0.4747, 0.3118, 0.5773], ["O", 0.0704, 0.7359, 0.956], ["Zr", 0.7763, 0.7664, 0.8345], ["O", 0.9978, 0.9035, 0.4911], ["O", 0.8954, 0.8715, 0.9862], ["O", 0.0822, 0.5085, 0.7857], ["N", 0.7574, 0.8005, 0.5032], ["O", 0.7863, 0.2165, 0.9026], ["O", 0.266, 0.5772, 0.9447], ["Zr", 0.8046, 0.4116, 0.7023], ["Zr", 0.3584, 0.4408, 0.9059], ["O", 0.5224, 0.0894, 0.7826], ["Zr", 0.4454, 0.3491, 0.7333], ["N", 0.978, 0.3449, 0.7259], ["Nb", 0.2713, 0.8885, 0.6383], ["Zr", 0.8324, 0.4425, 0.5448], ["O", 0.9647, 0.4038, 0.5846], ["Zr", 0.7405, 0.0469, 0.8929], ["O", 0.8396, 0.7996, 0.7652], ["Zr", 0.203, 0.9058, 0.831], ["O", 0.3727, 0.2971, 0.7944], ["O", 0.1085, 0.6507, 0.7197], ["Zr", 0.2727, 0.7676, 0.9272], ["O", 0.4419, 0.766, 0.9535], ["O", 0.5822, 0.0958, 0.8744], ["O", 0.7156, 0.322, 0.5797], ["O", 0.4624, 0.9898, 0.5011], ["O", 0.2837, 0.0769, 0.8453], ["O", 0.3353, 0.89, 0.7819], ["O", 0.9335, 0.5314, 0.6756], ["O", 0.1287, 0.0959, 0.4631], ["O", 0.0001, 0.0536, 0.7299], ["O", 0.577, 0.241, 0.9603], ["O", 0.7449, 0.0183, 0.6415], ["O", 0.2354, 0.2867, 0.5888], ["Zr", 0.9102, 0.0246, 0.7837], ["Zr", 0.6135, 0.3038, 0.901], ["O", 0.0583, 0.0335, 0.8282], ["O", 0.3057, 0.792, 0.5831], ["Zr", 0.9903, 0.5575, 0.6138], ["O", 0.4294, 0.2707, 0.8895], ["O", 0.3184, 0.7176, 0.6713], ["Nb", 0.6812, 0.1859, 0.7748], ["N", 0.6338, 0.6338, 0.9761], ["N", 0.37, 0.0348, 0.6214], ["O", 0.9873, 0.293, 0.9575], ["O", 0.19, 0.4816, 0.5063], ["Zr", 0.4473, 0.7088, 0.8183], ["Zr", 0.9575, 0.3627, 0.7921], ["O", 0.1645, 0.5175, 0.6443], ["O", 0.524, 0.5822, 0.616], ["N", 0.6486, 0.3114, 0.7365], ["O", 0.1719, 0.0141, 0.5471], ["Zr", 0.416, 0.0137, 0.7343], ["Zr", 0.675, 0.5872, 0.9107], ["Zr", 0.1155, 0.4605, 0.7056], ["Zr", 0.683, 0.8533, 0.7281], ["Zr", 0.9294, 0.7463, 0.5202], ["Nb", 0.9782, 0.6945, 0.8963], ["Zr", 0.6785, 0.6697, 0.6208], ["O", 0.9785, 0.1286, 0.6248], ["O", 0.801, 0.9508, 0.8396], ["O", 0.7075, 0.7357, 0.6797], ["Nb", 0.5661, 0.3635, 0.6269], ["O", 0.5715, 0.8002, 0.7726], ["N", 0.3727, 0.3765, 0.9733], ["N", 0.818, 0.597, 0.5812], ["O", 0.3228, 0.5402, 0.5724], ["O", 0.3893, 0.1778, 0.7101], ["Zr", 0.4418, 0.1678, 0.8374], ["O", 0.1277, 0.7984, 0.8781], ["O", 0.2277, 0.3657, 0.8621], ["N", 0.8138, 0.7376, 0.9005], ["N", 0.1158, 0.9153, 0.6325], ["N", 0.5375, 0.4725, 0.9003], ["Zr", 0.2261, 0.6589, 0.5368], ["Zr", 0.0072, 0.1859, 0.6872], ["Zr", 0.7428, 0.9279, 0.551], ["O", 0.7649, 0.4518, 0.9502], ["O", 0.6316, 0.5954, 0.4718], ["O", 0.5428, 0.9495, 0.6946], ["Zr", 0.2675, 0.4596, 0.8033], ["O", 0.7183, 0.9905, 0.9508], ["Zr", 0.3181, 0.224, 0.6391], ["O", 0.2993, 0.238, 0.4977], ["O", 0.3534, 0.8072, 0.8639], ["O", 0.1062, 0.6616, 0.4728], ["O", 0.2781, 0.9283, 0.7032], ["Zr", 0.0187, 0.9951, 0.5797], ["O", 0.2788, 0.4402, 0.7348], ["O", 0.9874, 0.3022, 0.8573], ["O", 0.814, 0.4886, 0.7713], ["O", 0.3547, 0.5606, 0.8495], ["O", 0.252, 0.9258, 0.9533], ["N", 0.6213, 0.139, 0.4724], ["O", 0.1076, 0.8171, 0.78], ["O", 0.1293, 0.1245, 0.9834], ["Zr", 0.6547, 0.4733, 0.8101], ["N", 0.9451, 0.6851, 0.8332], ["Zr", 0.2452, 0.7645, 0.7343], ["O", 0.5916, 0.2046, 0.6454], ["Zr", 0.5998, 0.2465, 0.5295], ["O", 0.8582, 0.0823, 0.5556], ["N", 0.8459, 0.198, 0.793], ["Zr", 0.3497, 0.5637, 0.6364], ["O", 0.7595, 0.4421, 0.8677], ["O", 0.5026, 0.4902, 0.7757], ["N", 0.2867, 0.7972, 0.4974], ["O", 0.0692, 0.6696, 0.5664], ["O", 0.7397, 0.0236, 0.75], ["Zr", 0.3199, 0.3662, 0.54], ["Zr", 0.3237, 0.9343, 0.5377], ["O", 0.6259, 0.0902, 0.5698], ["Zr", 0.9854, 0.6814, 0.7704], ["N", 0.6273, 0.6469, 0.8403], ["Zr", 0.7955, 0.1659, 0.6121], ["O", 0.7486, 0.3251, 0.4974], ["O", 0.321, 0.6494, 0.7751], ["O", 0.6197, 0.8451, 0.5966], ["O", 0.6113, 0.2879, 0.8258], ["N", 0.4193, 0.3932, 0.6631], ["O", 0.4927, 0.408, 0.4971], ["O", 0.8371, 0.2596, 0.6685], ["Zr", 0.5665, 0.0087, 0.6281], ["O", 0.1671, 0.2662, 0.6756], ["Zr", 0.1394, 0.2061, 0.8453], ["O", 0.9897, 0.5318, 0.9067], ["Zr", 0.8993, 0.3718, 0.9103], ["O", 0.6934, 0.4715, 0.6541], ["O", 0.9499, 0.5163, 0.5011]]}, "definitions": "The barrier for holes is the channel's valence edge less the insulator's, and that for electrons is the insulator's conduction edge less the channel's. By our own rule, the glass's valence edge passes over one filled level for every 20 anions, which in oxides usually puts it 0.2 to 0.7 eV under the highest, and with nitrogen can put it further. Its conduction edge passes over up to as many empty levels that are spread over fewer than ten atoms.", "run_times": ["r²SCAN and HSE06 on the channel's crystal in our DFT code (8 atoms): 40 s on 16 vCPUs (AMD EPYC).", "melt, quench and vibrations of the glass with PET-MAD, 6 runs (106 atoms): 1,723 to 1,831 s each on 4 vCPUs (Intel Xeon).", "r²SCAN relaxation of the glass in our DFT code, 6 runs (106 atoms): 242 to 762 s each on 16 vCPUs (AMD EPYC, Intel Xeon).", "levels of the glass in our DFT code, once with HSE06 and twice with dielectric-dependent PBE0, 6 runs (106 atoms): 214 to 506 s each on 16 vCPUs (AMD EPYC, Intel Xeon).", "melt and quench of the insulator on the channel with PET-MAD, 10 runs (220 atoms): 772 to 1,975 s each on 16 vCPUs (AMD EPYC, Intel Xeon).", "r²SCAN relaxation of the stack in our DFT code, 10 runs (220 atoms): 155 to 666 s each on 16 vCPUs (AMD EPYC, Intel Xeon)."]}